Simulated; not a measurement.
{"formula": "ZrTi2Au", "space_group": "P4_2/mmc", "property": "plasma frequency and Fermi velocity", "method": {"name": "r²SCAN", "program": "The DFT code and BoltzTraP2 26.3.1", "known_error": "In our tests on 28 metals, its plasma frequencies missed the measured ones by 13% in the median and were mostly too high, most of all in the magnets Fe and FeSn, at 1.7 and 2.6 times the measured."}, "notes": ["BoltzTraP2 interpolated the bands from 476 irreducible k-points. The sums over the Fermi surface are at 300 K, without spin–orbit coupling. The plasma frequency is Drude's, unscreened. All electrons are taken to have one mean free path λ, which isn't calculated. Correlations that make electrons heavier are left out.", "These are the figures of the magnetic order that is given, and can change much with that order."], "caution": "The crystal's structure or ground state is in some doubt; see the notes after the results.", "structure": {"cell": {"a": 5.239, "c": 5.274}, "sites": [["Zr", "2e", 0, 0, 0.25], ["Ti", "4k", 0.2564, 0.5, 0.5], ["Au", "2c", 0, 0.5, 0]], "relaxed_in": "r²SCAN", "starting_structure": "a calculated one from the Open Quantum Materials Database"}, "values": {"plasma_frequency_eV": 2.43, "rms_fermi_velocity_1e5_m_per_s": 2.23, "resistivity_times_mean_free_path_1e-16_ohm_m2": 20.5, "lowest_plasma_frequency_eV": 2.2, "highest_plasma_frequency_eV": 2.84, "resistivity_times_mean_free_path_along_best_axis_1e-16_ohm_m2": 16.2, "resistivity_times_mean_free_path_along_worst_axis_1e-16_ohm_m2": 23.7}, "ground_state": {"method": "r²SCAN", "program": "dft", "energy_above_hull_meV_per_atom": 52, "magnetic_order": "antiferromagnetic"}, "notes_on_the_results": {"notes": ["The plasma frequency is 2.20 eV in the ab plane and 2.84 along c, with a root mean square of 2.43. On their own k-mesh, these sums have 0.83 states per eV and atom at the Fermi level.", "The resistivity times λ is 23.7 × 10⁻¹⁶ Ω m² in the ab plane and 16.2 along c, with a harmonic mean of 20.5.", "The remaining notes are on the crystal's structure and ground state.", "DFT often gives a metal weak moments that the real one lacks, so this one's may not be real."]}, "run_times": {"this_property": ["r²SCAN single point with band energies, 7 runs (16 atoms, 300 k-points, spin-polarised): from 36 s (bands at 195 k-points) to 2.6 min (bands at 320 k-points) on 16 vCPUs, summing to 9.3 min.", "BoltzTraP2, band interpolation and Boltzmann transport, 4 runs (16 atoms): from 4 s (22 bands, 36 irreducible k-points) to 7 s (26 bands, 476 irreducible k-points) on 4 vCPUs (AMD EPYC), summing to 21 s.", "Together these used 2.5 vCPU-hours."]}}